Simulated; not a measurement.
{"formula": "La2Ti2O7", "space_group": "Cmc2_1", "property": "vacancy", "of": {"defect": "Ti vacancy", "site": ["Ti", "4a", 0, 0.337, 0.4581], "charge": 0}, "method": {"name": "r²SCAN supercell, relaxed in a fixed cell", "program": "dft", "known_error": "In 25 pure metals the vacancy's energy was 0.3 eV from the measured one on average and up to 1.1 eV off, and five vacancies other than O's in compounds with a gap were 0.2 to 1.1 eV too low; no alloy or metallic compound was checked, and of magnetic compounds only two oxides, whose O vacancies were 0.3 and 0.9 eV too high."}, "notes": ["Those differ slightly, which adds to the error of any difference between the runs, and can by itself fail a check.", "It is in a supercell of 132 atoms that repeats every 11.2 Å.", "In the compound the chemical potential of Ti is at most its element's, and wherever it is lower, the vacancy costs less by as much.", "Only the neutral defect was calculated, though in a crystal with a gap a charged one may cost less.", "An element's sites are numbered in the order in which the structure lists them.", "The remaining notes are on the crystal's structure and ground state.", "A real form can lie above another if it is made at high pressure or temperature. DFT can also misrank two forms, as r²SCAN puts rutile above anatase, and hcp Co above bcc.", "In a wide-gap oxide of Ti, V, Nb, Ta, Mo or W, the gap in r²SCAN is typically 0 to 15% below the measured edge of absorption, by our tests."], "caution": "Some of these results are doubtful; see the notes after them.", "values": {"formation_energy_with_its_atom_put_in_its_element_eV": 12.95, "the_same_with_no_atom_moved_eV": 17.04, "element_as": "ω-Ti (space group P6/mmm, lower in r²SCAN than its usual form)", "change_of_net_moment_muB": 2.0}, "structure": {"cell": {"a": 3.908, "b": 25.593, "c": 5.582}, "sites": [["La", "4a", 0, 0.0525, 0], ["La", "4a", 0, 0.2022, 0.417], ["Ti", "4a", 0, 0.337, 0.4581], ["Ti", "4a", 0, 0.4392, 0.9973], ["O", "4a", 0, 0.0497, 0.5272], ["O", "4a", 0, 0.1535, 1], ["O", "4a", 0, 0.2805, 0.6734], ["O", "4a", 0, 0.2976, 0.1935], ["O", "4a", 0, 0.383, 0.8091], ["O", "4a", 0, 0.4077, 0.3168], ["O", "4a", 0, 0.4889, 0.7371]], "relaxed_in": "r²SCAN", "starting_structure": "a calculated one from the Materials Project"}, "ground_state": {"method": "r²SCAN", "program": "dft", "energy_above_hull_meV_per_atom": 7, "magnetic_order": "none"}, "notes_on_the_results": {"notes": ["Of the sites that DFT relaxed, the cheapest is Ti1.", "Relaxing moves the nearest atoms: 5 O by between 0.59 Å inwards and 0.28 Å outwards. That counts only the distance from the site, and the whole move is up to 1.14 Å. The distances that shorten by 0.4 Å or more, to under 3.6 Å, are 1 O–O from 2.71 to 1.21 Å, 2 La–Ti from 4.14 to 3.52 Å, 1 La–O from 3.95 to 2.77 Å, 2 La–O from 4.09 to 3.49 Å, 2 O–O from 3.75 to 2.98 Å, 2 O–O from 3.86 to 3.21 Å and 3 more, which may include new bonds. One further La atom moves by 0.8 Å.", "The crystal's gap in r²SCAN is 3.29 eV, and the vacancy leaves 2.0 empty states in it, about 1.3 eV above the valence band.", "Many real oxides, nitrides and halides trap a hole on one or two anions beside a cation's vacancy, and a functional without exact exchange tends to spread it. So such a vacancy's empty levels may lie much deeper in the gap, and nothing here shows that it is a shallow acceptor.", "A learned potential (PET-OMat) gave DFT its first guesses. It also pushed the atoms around this vacancy to look for other minima, and the lowest that it reached in that way led DFT to the form that counts. Such a search can miss a still lower one. 12 further starting structures for DFT had a new bond or two between the vacancy's anions. Those gave no clearly lower form. Also relaxed: Ti2 from a starting structure with bonded anions, 0.05 eV higher (its largest move is O's 1.61 Å and its shortest new contact is O–O at 1.22 Å); Ti2 from a starting structure with bonded anions, 0.41 eV higher (its largest move is O's 1.67 Å, its shortest new contact is O–O at 1.41 Å and its highest filled level lies about 0.6 eV above the valence band); Ti2 from a pushed guess, 0.57 eV higher (its largest move is O's 2.17 Å, its shortest new contact is O–O at 1.43 Å and its highest filled level lies about 0.5 eV above the valence band); Ti1 from a starting structure with bonded anions, 0.57 eV higher; Ti1 from a starting structure with bonded anions, 1.15 eV higher; Ti2 from a starting structure with bonded anions, 1.23 eV higher; Ti2 from a starting structure with bonded anions, 1.48 eV higher; Ti1 from a starting structure with bonded anions, 1.59 eV higher; Ti1 from the undistorted crystal, 1.61 eV higher; Ti2 from a starting structure with bonded anions, 1.87 eV higher; Ti2 from a starting structure with bonded anions, 1.94 eV higher; Ti1 from a starting structure with bonded anions, 2.20 eV higher; and 2 more.", "The remaining notes are on the crystal's structure and ground state.", "The crystal lies 7 meV per atom above another structure of this formula, a measured one (COD 1001022) in space group P2_1."]}, "run_times": {"this_property": ["The learned potential PET-OMat, relaxations of a supercell with a vacancy (131 atoms, 2 defect positions): 6.0 min on 16 vCPUs (AMD EPYC).", "r²SCAN relaxation in a fixed cell, 22 runs (6 k-points): from 2.6 min (131 atoms, 10 steps) to 6.2 min (131 atoms, spin-polarised, 11 steps) on 16 vCPUs (AMD EPYC), summing to 96 min.", "r²SCAN single point, 40 runs: from 22 s (22 atoms, 96 k-points) to 4.7 min (131 atoms, 6 k-points, spin-polarised) on 16 vCPUs, summing to 85 min.", "r²SCAN single point (22 atoms, 36 k-points): 26 s on 4 vCPUs (AMD EPYC).", "r²SCAN single point, 3 runs (131 atoms, 6 k-points, spin-polarised): 5.8 to 8.2 min each on 16 vCPUs (AMD EPYC), summing to 20 min.", "Together these used 55 vCPU-hours.", "Its runs, timed or not, include those on the perfect crystal, but not any shared ones behind its element's energy."]}}